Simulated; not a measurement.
{"formula": "GaBO3", "space_group": "R-3c", "property": "Bader charges", "method": {"name": "r²SCAN, with Bader's analysis of the density", "program": "our DFT code", "known_error": "In our tests on over 100 crystals, our DFT code's and VASP's mean charges of an element differed by 0.01 e in the median, and by about 0.3 e at most, in perchlorates, where our DFT code's match a calculation with all the electrons."}, "notes": ["A Bader charge is not an oxidation state: in a salt it's usually smaller, and in an alloy it also counts how the atoms share the space.", "Our own script averages the atoms' charges, and gives any maximum of the density on a bond between two like atoms of a non-metal or metalloid to those atoms.", "The remaining notes are on the crystal's structure and ground state.", "The gap in r²SCAN is typically 20 to 30% too narrow, by our tests."], "structure": {"cell": {"a": 4.572, "c": 14.198}, "sites": [["Ga", "6b", 0, 0, 0], ["B", "6a", 0, 0, 0.25], ["O", "18e", 0.301, 0, 0.25]], "relaxed_in": "r²SCAN", "starting_structure": "a measured one from the Crystallography Open Database"}, "values": {"mean_charges_e": {"Ga": 2.07, "B": 2.43, "O": -1.5}, "mean_basin_volumes_Å3": {"Ga": 6.9, "B": 1.4, "O": 11.5}}, "ground_state": {"method": "r²SCAN", "program": "our DFT code", "energy_above_hull_meV_per_atom": 0, "magnetic_order": "none"}, "run_times": {"this_property": ["Our DFT code, r²SCAN single point with Bader charges (10 atoms, 448 k-points): 11 s on 4 vCPUs (Intel Xeon)."]}}